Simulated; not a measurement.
{"formula": "KBH4", "space_group": "P4_2/nmc", "property": "elastic stiffness", "method": {"name": "r²SCAN, from the stresses under strains of about 1% with the atoms relaxed, at 0 K", "program": "dft", "known_error": "In our tests of r²SCAN on semiconductors and insulators without moments, the bulk modulus was typically 6% from the measured one (167 crystals), and the shear modulus 4%, mostly too high (57)."}, "notes": ["The constants are the independent ones, in Voigt's notation, with x along a and y in the plane of a and b.", "The first three moduli are a polycrystal's, as Hill's means of Reuss's and Voigt's bounds, and they give the sound speeds and the Debye temperature. The hydrostatic bulk modulus is a single crystal's, in the limit of zero pressure. The minimum conductivity is Cahill's estimate of what vibrations alone would carry in the same solid fully disordered, at high temperature, and isn't the crystal's.", "An elastically stable crystal can still have unstable vibrations.", "The remaining notes are on the crystal's structure and ground state.", "The gap in r²SCAN is typically 20 to 30% too narrow, by our tests."], "values": {"bulk_modulus_GPa": 16.5, "shear_modulus_GPa": 10.1, "young_modulus_GPa": 25.1, "poisson_ratio": 0.25, "elastically_stable": true, "elastic_constants_GPa": {"C11": 31.2, "C12": 13.2, "C13": 4.7, "C33": 41.3, "C44": 6.2, "C66": 16.0}, "density_g_per_cm3": 1.25, "hydrostatic_bulk_modulus_GPa": 16.5, "bulk_modulus_bounds_GPa": [16.5, 16.5], "shear_modulus_bounds_GPa": [9.0, 11.1], "universal_anisotropy_index": 1.1, "bulk_over_shear_modulus": 1.65, "young_moduli_along_x_y_z_GPa": [25.4, 25.4, 40.3], "linear_compressibilities_along_x_y_z_per_TPa": [20.5, 20.5, 19.6], "longitudinal_sound_speed_km_per_s": 4.9, "transverse_sound_speed_km_per_s": 2.84, "mean_sound_speed_km_per_s": 3.15, "debye_temperature_K": 410, "minimum_lattice_thermal_conductivity_W_per_m_K": 1.1}, "measured": ["Measured on KBH4 (Fm-3m): density 1.178 g/cm³.", "Measured on KBH4 (cubic, Fm-3m): density 1178 kg/m³ (298 K).", "Measured on KBH4 (Fm-3m): density 1.21 g/cm³."], "structure": {"origin_choice": 2, "cell": {"a": 4.676, "c": 6.555}, "sites": [["K", "2a", 0.75, 0.25, 0.75], ["B", "2b", 0.75, 0.25, 0.25], ["H", "8g", 0.25, 0.5362, 0.6423]], "relaxed_in": "r²SCAN", "starting_structure": "a measured one, of the deuterated compound, from the Crystallography Open Database"}, "ground_state": {"method": "r²SCAN", "program": "dft", "energy_above_hull_meV_per_atom": 0, "magnetic_order": "none"}, "run_times": {"this_property": ["r²SCAN relaxation in a fixed cell for the elastic constants, 4 runs (12 atoms, 150 k-points): from 8 s to 14 s (both of those: 3 steps) on 16 vCPUs, summing to 43 s."]}}